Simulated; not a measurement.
{"formula": "Ta2NiSe4S2", "space_group": "C2/m", "property": "orbital make-up of the electronic states", "method": {"name": "r²SCAN+rVV10, with Löwdin's projections of the states", "program": "our DFT code", "known_error": "In our tests on 61 crystals, our DFT code and VASP agreed within 0.05 eV on a centre and 1 point on a share nine times in ten, but another choice of orbitals often changes a share by 10 to 60% of itself, and typically moves a centre by 0.1 eV, or by 0.3 for an early metal's d and 0.7 for a metal's p."}, "notes": ["Our DFT code projects the states on free atoms' orbitals, made orthogonal by Löwdin's method, and our own script averages over energy, so counts and shares are approximate.", "A shell's centre is the mean energy of the middle 80% of its filled states, over all its element's atoms, and its marks are the means around their 10% and 90% points. Its count includes its share of the bonds, so a formally empty shell has one too.", "Energies are from the Fermi level, and states are counted down to −12 eV, or −17 for Ta 5d, Se 4p and S 3p. A shell may have gaps between its marks, so its centre is a mean and needn't be a level. Weight in a distant band can pull a mark far out, and the centre too.", "Densities of states are of both spins, and are converged to about 5%, except beside narrow peaks and in dips. Those at the Fermi level are averaged over about 0.1 eV, so beside a steep edge they take in its tail.", "The rest of the states lies in shells that aren't named, such as most elements' outer s, or in no orbital, as between the atoms. Most metals' empty p shells aren't projected on, so their neighbours' counts and shares take in part of that weight.", "These states are calculated without spin–orbit coupling, which would split Se 4p and Ta 5d."], "structure": {"cell": {"a": 12.385, "b": 3.34, "c": 10.044, "beta": 116.36}, "sites": [["Ni", "2a", 0, 0, 0], ["Ta", "4i", 0.3265, 0, 0.7185], ["Se", "4i", 0.0022, 0, 0.7695], ["Se", "4i", 0.3406, 0, 0.4547], ["S", "4i", 0.1965, 0, 0.1153]], "relaxed_in": "r²SCAN+rVV10", "starting_structure": "a calculated one from the Open Quantum Materials Database"}, "values": {"filled_shells": {"Ni 3d": {"electrons_per_atom": 8.7, "centre_eV": -2.09, "lower_mark_eV": -4.3, "upper_mark_eV": -1.1}, "Ta 5d": {"electrons_per_atom": 3.8, "centre_eV": null, "lower_mark_eV": null, "upper_mark_eV": -1.2}, "Se 4p": {"electrons_per_atom": 4.3, "centre_eV": -3.28, "lower_mark_eV": -5.7, "upper_mark_eV": -1.1}, "S 3p": {"electrons_per_atom": 4.4, "centre_eV": -3.85, "lower_mark_eV": -5.9, "upper_mark_eV": -1.5}}, "states_at_the_fermi_level_per_eV_per_atom": 0.16, "mean_states_per_eV_per_atom_in_ranges_from_the_fermi_level": {"−1.5 to 0 eV": 0.64, "−0.3 to 0 eV": 0.14, "0 to 0.3 eV": 0.14, "0 to 1.5 eV": 0.34}, "shares_at_the_fermi_level_percent": {"Ta 5d": 57, "Se 4p": 18, "Ni 3d": 8, "S 3p": 6, "the rest": 11}, "states_at_the_fermi_level_per_eV_per_atom_of_its_element": {"Ni 3d": 0.12, "Ta 5d": 0.41, "Se 4p": 0.067, "S 3p": 0.045}}, "ground_state": {"method": "r²SCAN+rVV10", "program": "our DFT code", "energy_above_hull_meV_per_atom": 13, "magnetic_order": "none"}, "notes_on_the_results": {"notes": ["Part of Ta 5d lies far down, among the s bands, which pull its lower mark down to −10.2 eV, and can pull its centre too, which comes out at −3.70 eV, so neither is given as a value.", "Within 1.5 eV of the Fermi level the density of states, per eV and atom and averaged over about 0.1 eV, is highest (1.66) at −1.35 eV. It stays above half of that from −2.03 to −1.07 eV, which reaches beyond those 1.5 eV. Within 1.5 eV of the Fermi level it is lowest (0.11) at −0.20 eV."]}, "run_times": {"this_property": ["Our DFT code, r²SCAN+rVV10 single point with density of states (9 atoms, 11×11×11 k-mesh, 21×21×21 k-mesh for the density of states): 3.0 min on 16 vCPUs (AMD EPYC)."]}}